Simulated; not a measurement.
{"what": "The passage of one Br atom through monolayer 1H-MoS₂ with one S vacancy in the upper face.", "series": ["Non-metal atoms through monolayer 1H-MoS₂ with one S vacancy in the upper face (the atom changes)", "Br atoms through openings in monolayer 1H-MoS₂ (the opening changes)", "Br atoms through sheets with one chalcogen vacancy in the upper face (the sheet changes)"], "method": "Plane-wave PAW DFT in VASP 6.6.1, with Gaussian smearing of 0.01 eV, and a correction of the energy for the cell's dipole. Structures, and every value that names no other method, are from r²SCAN+rVV10 on Γ alone, at its own lattice constant. Structures, paths and vibrations are on quicker settings (450 eV, coarser grids and softer datasets), and the values under energies are single points at 500 eV. At each minimum and top the next lower total moment was tried too. So was the next higher, if the free guest and the empty sheet have that much, if moments were opposed, or if the gap for turning a spin was under 1.2 eV. Where a low-lying state had two or more unpaired electrons on separate atoms, one start with those opposed was tried as well. The values of HSE06+D3(BJ), rev-vdW-DF2, RPBE+D3(0) are single points at those structures, from r²SCAN+rVV10's lowest spin state and any of another total within 0.4 eV, and not their own minima or saddles. D3 is added by the library dftd3, with no three-body term. Each value under energies includes the change that r²SCAN+rVV10 gave on a shifted 2×2 k-mesh. The periodic cell is neutral, with one guest, and the sheet free-standing, with no substrate or field. Spin is collinear, with no spin–orbit coupling. Energies are static, with no zero-point or thermal terms, except where they say so.", "search": "The learned potential PET-MAD-S 1.6 proposed the structures: it dropped the atom on up to ten spots of each face (or of one, where they're alike) and put it at 16 random places in the sheet, all within 2.4 Å of the defect's middle, and relaxed 14 ways through, of which 1 had its minima relaxed in DFT. The minima and tops given here were then relaxed in r²SCAN+rVV10, with every atom free and the cell fixed, by our own optimiser. A hop's images were roughly relaxed across it, each with a spring to its proposed place, and its saddle was then converged with no spring. A saddle's order was tested only in the guest's own vibrations. The atom was also dropped into the widest channel in r²SCAN+rVV10 itself, and straight over the potential's best landing if that lay within the sheet and no other drop had reached it. The path is the lowest over all those hops, which may be joined through copies by symmetry. Hops that looked far lower than the highest weren't climbed. No path was tried on which the atom stays behind in place of one of the sheet's, or carries one away, so a lower route may exist.", "lab_check": "This kind missed its only measured barrier: r²SCAN+rVV10 gives 4.2 eV for H through flat graphene, four times the 1.0 eV that one lab infers for it (Sun et al., arXiv:1912.09220), perhaps of another process. H's binding to graphene is within 3% of a value inferred from its lifetime on graphite, and Si's bond in graphene's vacancy within 4% of its imaged length. Six of seven observed sites or moments are right. The exception is H on h-BN, which is seen on B in a thin film, and here rests unbonded. Nothing is checked for the chalcogenides, or for a barrier at a defect.", "known_errors": "The search can miss a lower path or minimum. Two random cases that were searched again, harder and from another seed, gave the same within 1 meV, which is too few to say how often. The cell's size is still untested for atoms. The other functionals are at the main one's lattice constant, so part of their spread is strain. In graphene and h-BN, RPBE gains about 0.8 eV for each Å by which the sheet's bonds lengthen in all, which can be most of a low barrier, and rev-vdW-DF2 a third of that. ", "definitions": "A minimum counts if the guest has pulled none of the sheet's atoms from its place and lies within 3.2 Å of the defect's axis, or else only where no other was found. A landing is the lowest such one that an atom dropped from that side relaxed into, which can lie within the sheet, or any lower one on the paths at over 2.1 Å from the middle on that side, if the way from there has the same top. A barrier is the path's top over that landing, so it leaves out the energy to get away again afterwards. The binding energy is the free atom's and the empty sheet's, less that of the deepest minimum that counts, which needn't lie on the path. A height is over the sheet's middle plane, as that lies about the atom.", "empty_sheet": {"cell": "Mo27S53", "lattice_constant_A": 3.176, "faces_are_alike": false, "widest_straight_channel_radius_to_the_nuclei_A": 1.77, "cell_moment_muB": 0, "gap_between_the_cells_levels_at_Γ_eV": {"r²SCAN+rVV10": 1.26, "HSE06+D3(BJ)": 1.72}, "about": "It was relaxed from the lowest form that an earlier search, in our DFT code, had found from starts near the plain cut. One whose atoms have hopped to other sites could be lower.", "largest_move_as_the_opening_relaxed_A": 0.1}, "free_atom_moment_muB": {"r²SCAN+rVV10": 1.0, "HSE06+D3(BJ)": 1.0, "rev-vdW-DF2": 1.0, "RPBE+D3(0)": 1.0}, "outcome": "In r²SCAN+rVV10 the top lies 5.5 eV over the free atom, so a landed atom leaves the sheet more easily than it passes, unless leaving has as high a barrier, which wasn't calculated.", "energies": {"barrier_from_above_eV": {"r²SCAN+rVV10": 8.19, "HSE06+D3(BJ)": 8.15, "rev-vdW-DF2": 7.74, "RPBE+D3(0)": 7.94}, "barrier_from_below_eV": {"r²SCAN+rVV10": 6.29, "HSE06+D3(BJ)": 5.82, "rev-vdW-DF2": 6.01, "RPBE+D3(0)": 6.42}, "binding_energy_eV": {"r²SCAN+rVV10": 2.7, "HSE06+D3(BJ)": 3.15, "rev-vdW-DF2": 2.64, "RPBE+D3(0)": 2.34}, "top_over_the_free_atom_eV": {"r²SCAN+rVV10": 5.49, "HSE06+D3(BJ)": 5.0, "rev-vdW-DF2": 5.1, "RPBE+D3(0)": 5.61}, "deepest_minimum_over_half_a_molecule_of_Br₂_eV": {"r²SCAN+rVV10": -1.55, "HSE06+D3(BJ)": -2.0, "rev-vdW-DF2": -1.41, "RPBE+D3(0)": -1.22}, "top_over_half_a_molecule_of_Br₂_eV": {"r²SCAN+rVV10": 6.64, "HSE06+D3(BJ)": 6.15, "rev-vdW-DF2": 6.34, "RPBE+D3(0)": 6.72}, "deepest_minimum_over_an_adatom_on_the_perfect_sheet_eV": {"r²SCAN+rVV10": -1.99, "HSE06+D3(BJ)": -2.42, "rev-vdW-DF2": -1.81, "RPBE+D3(0)": -1.62}, "top_over_an_adatom_on_the_perfect_sheet_eV": {"r²SCAN+rVV10": 6.2, "HSE06+D3(BJ)": 5.74, "rev-vdW-DF2": 5.93, "RPBE+D3(0)": 6.33}}, "agreement": {"barrier_from_above": "The 4 functionals span 0.45 eV (5% of r²SCAN+rVV10's value), and agree on the sign.", "binding_energy": "The 4 functionals span 0.81 eV (30% of r²SCAN+rVV10's value), and agree on the sign.", "top_over_the_free_atom": "The 4 functionals span 0.61 eV (11% of r²SCAN+rVV10's value), and agree on the sign."}, "the_guest's_vibrations_per_cm": {"about": "Harmonic, and negative where imaginary. The sheet is held still, so the top's lowest, which is taken as the one along the path, can be real. Those under about 100, or 200 for H, are within the noise.", "at_the_landing_from_above": [121, 162, 167], "at_the_top": [126, 209, 309]}, "what_zero_point_energy_would_add_to_the_barrier_eV": 0.0, "rates": {"about": "Passages a second of an atom at the upper landing, by harmonic transition-state theory with no tunnelling: the prefactor times exp(−barrier/kT). The prefactor has only the guest's own vibrations and zero-point energy, with the sheet held still and soft or imaginary modes taken as at least 50 cm⁻¹, so it's rough, by a factor of ten or more. It leaves out getting away on the far side, and the atom's leaving, pairing or etching the sheet by easier ways.", "at_25_C": {"log10_of_the_prefactor_per_s": 12.2, "log10_of_the_rate_per_s": {"r²SCAN+rVV10": -126.3, "HSE06+D3(BJ)": -125.6, "rev-vdW-DF2": -118.7, "RPBE+D3(0)": -122.1}, "spread_in_decades": 7.6}, "at_400_C": {"log10_of_the_prefactor_per_s": 12.2, "log10_of_the_rate_per_s": {"r²SCAN+rVV10": -49.1, "HSE06+D3(BJ)": -48.8, "rev-vdW-DF2": -45.8, "RPBE+D3(0)": -47.3}, "spread_in_decades": 3.4}}, "landing_from_above": {"height_A": 1.96, "nearest_neighbours_A": {"Mo": [2.63, 2.64, 2.89]}, "moment_in_the_guest's_paw_sphere_muB": 0.07, "guest_bader_charge_e": -0.41, "largest_move_of_a_sheet_atom_A": 0.22, "cell_moment_muB": {"r²SCAN+rVV10": 1.0, "HSE06+D3(BJ)": 1.0, "rev-vdW-DF2": 1.0, "RPBE+D3(0)": 1.0}, "gap_between_the_cells_levels_at_Γ_eV": {"r²SCAN+rVV10": 0.45, "HSE06+D3(BJ)": 1.04}}, "landing_from_below": {"height_A": -4.14, "nearest_neighbours_A": {"S": [2.62]}, "moment_in_the_guest's_paw_sphere_muB": 0.38, "guest_bader_charge_e": -0.28, "largest_move_of_a_sheet_atom_A": 0.09, "cell_moment_muB": {"r²SCAN+rVV10": 1.0, "HSE06+D3(BJ)": 1.0, "rev-vdW-DF2": 1.0, "RPBE+D3(0)": 1.0}, "gap_between_the_cells_levels_at_Γ_eV": {"r²SCAN+rVV10": 0.76, "HSE06+D3(BJ)": 1.34}}, "top_of_the_path": {"height_A": -0.8, "nearest_neighbours_A": {"Mo": [2.43, 2.5, 2.5]}, "moment_in_the_guest's_paw_sphere_muB": 0.01, "guest_bader_charge_e": -0.35, "largest_move_of_a_sheet_atom_A": 1.57, "sheet_bonds_opened": ["Mo–S from 2.37 to 4.97 Å"], "cell_moment_muB": {"r²SCAN+rVV10": 1.0, "HSE06+D3(BJ)": 1.0, "rev-vdW-DF2": 1.0, "RPBE+D3(0)": 1.0}, "largest_opposed_moments_in_the_atoms'_spheres_muB": {"r²SCAN+rVV10": [0.68, -0.29], "HSE06+D3(BJ)": [0.83, -0.61]}, "gap_between_the_cells_levels_at_Γ_eV": {"r²SCAN+rVV10": 0.38, "HSE06+D3(BJ)": 0.76}, "energy_of_deforming_the_sheet_alone_eV": 7.71}, "path": {"about": "From above to below, in r²SCAN+rVV10 on the quicker settings and the coarser mesh. Energies count from the landing from above, and the images' include the smearing's entropy. Images are only roughly relaxed, on springs, and can lie a few per cent over a saddle. Of two humps in a hop that mirror each other only one was climbed.", "steps": [{"minimum_eV": 0.0, "height_A": 1.96, "nearest_neighbours_A": {"Mo": [2.63, 2.64, 2.89]}}, {"hop": "climbed", "top_eV": 8.07, "images_height_A": [1.96, 1.6, 1.37, 1.03, 0.54, -0.0, -0.8, -1.05, -1.52, -2.08, -2.44, -2.79, -3.16, -3.34, -3.59, -4.14], "images_eV": [0.0, 0.62, 2.47, 4.46, 6.33, 7.57, 8.07, 7.93, 7.64, 7.1, 6.62, 6.4, 5.56, 4.01, 2.12, 1.88], "images_cell_moment_muB": [1.0, 1.0, 1.0, 1.0, 1.0, 1.0, 1.0, 1.0, 1.0, 1.0, 1.0, 1.0, 1.0, 1.0, 1.0, 1.0]}, {"minimum_eV": 1.88, "height_A": -4.14, "nearest_neighbours_A": {"S": [2.62]}}], "crosses_this_far_from_the_axis_A": 0.5}, "structures": {"about": "Cartesian positions in Å, from r²SCAN+rVV10, of the guest and then of 24 of the sheet's atoms about its way.", "cell": [[14.29, 8.25, 0.0], [-14.29, 8.25, 0.0], [0.0, 0.0, 17.0]], "empty": ["Mo 3.14 -1.81 -0.03", "Mo 1.53 0.89 -0.08", "S 3.08 0.00 1.52", "S 3.17 0.02 -1.60", "Mo 4.74 0.92 0.00", "Mo -1.53 0.89 -0.08", "S 0.00 0.00 -1.66", "Mo -3.17 3.65 0.00", "S -1.54 2.67 1.52", "S -1.60 2.73 -1.60", "Mo 0.00 3.63 -0.03", "S 1.54 2.67 1.52", "S 1.60 2.73 -1.60", "Mo 3.17 3.65 0.00", "Mo -1.58 -4.57 0.00", "Mo -3.14 -1.81 -0.03", "S -1.54 -2.67 1.52", "S -1.56 -2.75 -1.60", "Mo 1.58 -4.57 0.00", "Mo 0.00 -1.77 -0.08", "S 1.54 -2.67 1.52", "S 1.56 -2.75 -1.60", "S -3.08 0.00 1.52", "S -3.17 0.02 -1.60"], "landing_from_above": ["Br 0.00 0.12 2.00", "Mo 3.18 -1.83 0.01", "Mo 1.61 0.94 0.08", "S 3.22 -0.01 1.59", "S 3.15 0.02 -1.52", "Mo 4.77 0.92 0.02", "Mo -1.61 0.94 0.08", "S 0.00 0.01 -1.44", "Mo -3.18 3.68 0.01", "S -1.61 2.80 1.60", "S -1.59 2.73 -1.52", "Mo 0.00 3.67 0.03", "S 1.61 2.80 1.60", "S 1.59 2.73 -1.52", "Mo 3.18 3.68 0.01", "Mo -1.60 -4.60 -0.02", "Mo -3.18 -1.83 0.01", "S -1.58 -2.78 1.55", "S -1.61 -2.76 -1.58", "Mo 1.60 -4.60 -0.02", "Mo 0.00 -1.91 -0.05", "S 1.58 -2.78 1.55", "S 1.61 -2.76 -1.58", "S -3.22 -0.01 1.59", "S -3.15 0.02 -1.52"], "landing_from_below": ["Br 0.16 -0.08 -4.18", "Mo 3.14 -1.81 -0.03", "Mo 1.56 0.90 -0.07", "S 3.09 0.00 1.53", "S 3.17 0.02 -1.60", "Mo 4.75 0.92 0.00", "Mo -1.56 0.90 -0.07", "S 0.00 0.00 -1.57", "Mo -3.17 3.65 0.00", "S -1.55 2.68 1.53", "S -1.61 2.74 -1.60", "Mo 0.00 3.63 -0.03", "S 1.55 2.68 1.53", "S 1.61 2.74 -1.60", "Mo 3.17 3.66 0.00", "Mo -1.58 -4.57 0.00", "Mo -3.14 -1.81 -0.03", "S -1.55 -2.68 1.53", "S -1.57 -2.76 -1.60", "Mo 1.58 -4.57 0.00", "Mo 0.00 -1.80 -0.07", "S 1.55 -2.68 1.53", "S 1.57 -2.76 -1.60", "S -3.09 0.00 1.53", "S -3.17 0.02 -1.60"], "top_of_the_path": ["Br 0.62 0.36 -1.01", "Mo 3.27 -1.81 -0.01", "Mo 2.36 1.37 0.36", "S 3.40 -0.17 1.79", "S 3.47 0.04 -1.45", "Mo 4.99 0.81 0.18", "Mo -1.81 0.65 -0.54", "S -1.09 -0.63 -2.59", "Mo -3.12 3.59 -0.08", "S -1.48 2.41 1.28", "S -1.51 2.79 -1.71", "Mo 0.07 3.74 -0.01", "S 1.56 3.03 1.79", "S 1.77 2.98 -1.45", "Mo 3.20 3.92 0.17", "Mo -1.65 -4.64 -0.05", "Mo -3.32 -1.92 -0.20", "S -1.63 -2.65 1.31", "S -1.87 -3.06 -1.83", "Mo 1.55 -4.50 -0.08", "Mo -0.35 -1.90 -0.54", "S 1.35 -2.49 1.27", "S 1.67 -2.70 -1.71", "S -3.11 -0.08 1.31", "S -3.58 -0.09 -1.83"]}, "run_times": ["r²SCAN+rVV10 relaxations of the perfect sheet's unit in VASP, at eight lattice constants (3 atoms): 1,317 s on 8 vCPUs (AMD EPYC).", "r²SCAN+rVV10 relaxation in VASP, with any trials of other spin states, 10 runs (80 to 81 atoms): 375 to 14,446 s each on 32 vCPUs (AMD EPYC, Intel Xeon).", "a search for resting places and paths, by the learned potential PET-MAD-S 1.6 (81 atoms): 1,869 s on 8 vCPUs (AMD EPYC).", "r²SCAN+rVV10 relaxation of one image across its path, in VASP, 14 runs (81 atoms): 3,490 to 12,702 s each on 16 vCPUs (AMD EPYC, Intel Xeon).", "r²SCAN+rVV10 search for a saddle in VASP, with the guest's vibrations and any trials of other spin states there (81 atoms): 12,784 s on 32 vCPUs (AMD EPYC).", "single points in VASP, with any trials of other spin states, by r²SCAN+rVV10, rev-vdW-DF2, RPBE+D3(0), 4 runs (80 to 81 atoms): 4,031 to 36,623 s each on 16 vCPUs (AMD EPYC).", "single points in VASP, with any trials of other spin states, by r²SCAN+rVV10, HSE06+D3(BJ), 4 runs (80 to 81 atoms): 2,617 to 11,074 s each on 32 vCPUs (AMD EPYC).", "single points in VASP, with any trials of other spin states, by r²SCAN+rVV10 (80 atoms): 6,880 s on 16 vCPUs (AMD EPYC).", "the guest's vibrations by finite differences, in r²SCAN+rVV10, in VASP (81 atoms): 2,474 s on 16 vCPUs (AMD EPYC).", "single points in VASP, with any trials of other spin states, by r²SCAN+rVV10, rev-vdW-DF2, RPBE+D3(0), 2 runs (1 to 2 atoms): 241 to 790 s each on 8 vCPUs (AMD EPYC, Intel Xeon).", "single points in VASP, with any trials of other spin states, by r²SCAN+rVV10, HSE06+D3(BJ), 2 runs (1 to 2 atoms): 158 to 565 s each on 8 vCPUs (AMD EPYC, Intel Xeon).", "single points in VASP, with any trials of other spin states, by r²SCAN+rVV10 (1 atoms): 458 s on 8 vCPUs (AMD EPYC).", "r²SCAN+rVV10 relaxation in VASP, with any trials of other spin states (2 atoms): 178 s on 8 vCPUs (AMD EPYC)."]}